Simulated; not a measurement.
{"subject": "Diffusion of Ge in place of Si, with one Si vacancy, along the (211) twin boundary of MoSi2 (C11b)", "series": ["Vacancies, alone or with a guest, diffusing along the (211) twin boundary of MoSi2 (C11b), in which the moving element changes", "Diffusion of Ge in place of Si, with one Si vacancy, along grain boundaries of MoSi2 (C11b), in which the boundary changes"], "method": "Plane-wave PAW r²SCAN, at a cutoff of 450 eV, with no spin–orbit coupling, zero-point energy, tunnelling or entropy. The periodic cell has 162 sites and one defect, 8.4 Å from its images. Its size is fixed, as are the atoms at its second boundary, 12.9 Å away. The perfect crystal's cell has 81 sites, and meshes that are about as dense. The perfect crystal's lowest form was also relaxed in r²SCAN in a cell of 432 sites. That changes its lowest energy by -0.52 eV in r²SCAN, -0.43 eV in PBEsol and -0.43 eV in RPBE, and the segregation energies count from there. The perfect crystal's barriers are still the smaller cell's. A learned potential proposed the defect's forms and the hops between them, some of several atoms at once, within about 4.5 Å of the boundary. An optimiser of ours then relaxed on r²SCAN's forces the forms that might be lowest, and the forms and saddles of the lowest routes, aiming at 0.03 eV/Å, on 4 k-points and with a Gaussian smearing of 0.25 eV. Those runs had no spin. It passed by those of the host's hops that the potential, corrected by the case's DFT results, put about 0.3 eV or more under their route's top. Hops in which atoms pass from site to site in a ring round the cell, or that take an antisite about half its width from the rest of the defect, were left out. Each relaxed hop was traced from end to end, in steps that move no atom by more than about 1 Å, so a short one may have no points but its ends and its top. No frequencies were calculated. Each energy is a single point on 27 k-points, with a search for lower electronic states, extrapolated from a smearing of 0.15 eV. There the program solves a few k-points and interpolates to the rest, and the search's trials take a coarser mesh. The other methods are such single points on r²SCAN's deciding structures, on 27 k-points, scaled to their own volume of MoSi2: PBEsol (300 eV, lengths × 0.9978) and RPBE (300 eV, lengths × 1.0101). Lengths, charges and moments are r²SCAN's. A route is a chain of hops that carries Ge on without end, at least partly along the named direction, and its migration barrier is its highest point over that defect's lowest form. A guest and its vacancy or extra atom travel together, within about half the cell's width, so routes on which they part are left out. Of the host's atoms only Si was sent from site to site, so forms and routes with antisites weren't sought, though any that turned up count. They could raise or lower the barrier. Each migration barrier counts from the lowest state in its own cell, so where the boundary binds the mover it can have a higher one than the crystal and still carry more.", "known_errors": "In random cases without a gap, a second search, twice as hard and on another potential, changed the easiest direction's value by 0.03 eV on average (2% of the mean value), and by over 0.1 eV in 4 of 32, and the other direction's by 0.02 eV on average (1% of the mean value), and by over 0.1 eV in 3 of 32. In tests, mostly of metals' grain boundaries, a new search in a cell of about twice the area changed the easiest direction's value by 0.15 eV on average (8% of the mean value), and by over 0.1 eV in 7 of 12, and the other direction's by 0.13 eV on average (6% of the mean value), and by over 0.1 eV in 3 of 11. One ordered boundary or interface at 0 K isn't a real one, which is more disordered and has many routes. In MoSi2 and WSi2 a defect's energy can converge slowly with the cell's size. So a weak binding's sign may differ at a lower coverage. ", "lab_check": "Too few measurements could be compared to pass or fail our migration barriers in conducting compounds. The mean error of r²SCAN was 1.56 eV for 3 loosely measured activation energies of guests in films of TiN (205% of their size, with all of ours too high). Such measurements disagree widely, and a film may have open gaps between its grains.", "clean_boundary": {"method": "r²SCAN", "crystal": "C11b", "disorientation_deg": 42.11, "energy_J_m2": 1.551, "excess_volume_A": 0.22, "work_of_separation_J_m2": 3.24, "roomiest_hole_radius_A": 2.23, "roomiest_hole_radius_in_the_bulk_A": 1.73, "repeat_in_coincidence_cells": 1, "found_by": "A search of 886 trials on interatomic potentials, ranked by the learned PET-MAD, varied the grains' slide, the boundary's number of atoms and its repeat, at the crystal's composition. r²SCAN relaxed the lowest candidates, and this is the lowest of those that ended soundly, or the simplest that ties with it."}, "in_the_perfect_crystal": [{"defect": "Ge in place of Si, with one Si vacancy", "searched": {"PET-MAD": {"starts": 42, "forms": 11, "paths": 19}, "r²SCAN": {"forms": 3, "paths": 2, "further_tops_looked_at": 1}}, "forms": [{"form": "A", "Ge": {"neighbours_A": {"Mo": [2.6, 2.6, 2.6, 2.6, 2.76], "Si": [2.7, 2.7, 2.7, 2.7, 3.2, 3.2, 3.2, 3.2]}, "next_atom_beyond_those_A": 3.98, "Voronoi_volume_A3": 15.4, "from_the_nearest_Si_site_A": 0.14, "Bader_charge_e": -0.25}, "emptiest_Si_site_before_it_was_emptied": {"neighbours_A": {"Si": [2.58, 2.63, 2.63, 2.63, 2.63, 3.2, 3.2, 3.2, 3.2], "Mo": [2.6, 2.6, 2.6, 2.6, 2.62]}, "next_atom_beyond_those_A": 4.11, "Voronoi_volume_A3": 13.4}, "nearest_atom_to_that_site_now_A": 2.44, "Ge_to_that_A": 2.44, "over_the_lowest_form_eV": {"r²SCAN": 0.0}}, {"form": "B", "Ge": {"neighbours_A": {"Mo": [2.57, 2.61, 2.67, 2.68, 2.8], "Si": [2.6, 2.6, 2.67, 2.75, 3.01, 3.01, 3.32, 3.32]}, "next_atom_beyond_those_A": 4.05, "Voronoi_volume_A3": 15.3, "from_the_nearest_Si_site_A": 0.19, "Bader_charge_e": -0.16}, "emptiest_Si_site_before_it_was_emptied": {"neighbours_A": {"Si": [2.58, 2.63, 2.63, 2.63, 2.63, 3.2, 3.2, 3.2, 3.2], "Mo": [2.6, 2.6, 2.6, 2.6, 2.62]}, "next_atom_beyond_those_A": 4.11, "Voronoi_volume_A3": 13.4}, "nearest_atom_to_that_site_now_A": 2.44, "Ge_to_that_A": 2.44, "over_the_lowest_form_eV": {"r²SCAN": 0.05}}, {"form": "C", "Ge": {"neighbours_A": {"Si": [2.6, 2.6, 2.61, 2.67, 2.67, 3.2, 3.2, 3.32], "Mo": [2.61, 2.61, 2.64, 2.67, 2.67]}, "next_atom_beyond_those_A": 3.99, "Voronoi_volume_A3": 13.9, "from_the_nearest_Si_site_A": 0.07, "Bader_charge_e": -0.25}, "emptiest_Si_site_before_it_was_emptied": {"neighbours_A": {"Si": [2.58, 2.63, 2.63, 2.63, 2.63, 3.2, 3.2, 3.2, 3.2], "Mo": [2.6, 2.6, 2.6, 2.6, 2.62]}, "next_atom_beyond_those_A": 4.11, "Voronoi_volume_A3": 13.4}, "nearest_atom_to_that_site_now_A": 2.46, "Ge_to_that_A": 3.14, "over_the_lowest_form_eV": {"r²SCAN": 0.22}}], "main_hops": [{"hop": 1, "between_forms": ["B", "B"], "atoms_that_move_A": [["Ge", 2.25]], "Ge_at_the_top": {"neighbours_A": {"Mo": [2.39, 2.39], "Si": [2.62, 2.62, 2.65, 2.65]}, "next_atom_beyond_those_A": 3.21, "Voronoi_volume_A3": 16.9, "Bader_charge_e": -0.04}, "top_over_its_two_ends_eV": {"r²SCAN": [0.45, 0.45]}, "top_over_the_lowest_form_eV": {"r²SCAN": 0.5}}, {"hop": 2, "between_forms": ["C", "B"], "atoms_that_move_A": [["Si", 2.39]], "Si_at_the_top": {"neighbours_A": {"Mo": [2.37, 2.39], "Si": [2.42, 2.45]}, "next_atom_beyond_those_A": 2.76, "Voronoi_volume_A3": 16.5, "Bader_charge_e": 0.04}, "top_over_its_two_ends_eV": {"r²SCAN": [0.51, 0.68]}, "top_over_the_lowest_form_eV": {"r²SCAN": 0.73}}], "lowest_route_in_any_direction": {"hops_in_a_repeat": 10, "repeat_A": 4.53, "highest_hop": 2, "migration_barrier_eV": {"r²SCAN": 0.73, "PBEsol": 0.74, "RPBE": 0.67}}}], "at_the_boundary": [{"defect": "Ge in place of Si, with one Si vacancy", "searched": {"PET-MAD": {"starts": 169, "forms": 143, "paths": 202}, "r²SCAN": {"forms": 28, "paths": 12, "further_tops_looked_at": 11}}, "forms": [{"form": "A", "Ge": {"height_A": 0.28, "neighbours_A": {"Si": [2.57, 2.61, 2.82, 2.95, 3.08], "Mo": [2.57, 2.64, 2.74, 2.88, 3.01]}, "next_atom_beyond_those_A": 3.44, "Voronoi_volume_A3": 16.8, "from_the_nearest_Si_site_A": 0.37, "Bader_charge_e": -0.2}, "emptiest_Si_site_before_it_was_emptied": {"height_A": 1.23, "neighbours_A": {"Si": [2.45, 2.5, 2.61, 2.68, 2.73], "Mo": [2.47, 2.61, 2.61, 2.67]}, "next_atom_beyond_those_A": 3.04, "Voronoi_volume_A3": 13.9}, "nearest_atom_to_that_site_now_A": 2.34, "Ge_to_that_A": 2.4, "over_the_lowest_form_eV": {"r²SCAN": 0.0}}, {"form": "B", "Ge": {"height_A": 0.97, "neighbours_A": {"Mo": [2.59, 2.64, 2.66, 2.69], "Si": [2.62, 2.65, 2.67, 2.75]}, "next_atom_beyond_those_A": 3.13, "Voronoi_volume_A3": 16.9, "from_the_nearest_Si_site_A": 0.26, "Bader_charge_e": -0.18}, "emptiest_Si_site_before_it_was_emptied": {"height_A": 1.23, "neighbours_A": {"Si": [2.45, 2.5, 2.61, 2.68, 2.73], "Mo": [2.47, 2.61, 2.61, 2.67]}, "next_atom_beyond_those_A": 3.04, "Voronoi_volume_A3": 13.9}, "nearest_atom_to_that_site_now_A": 2.2, "Ge_to_that_A": 2.2, "over_the_lowest_form_eV": {"r²SCAN": 0.05}}, {"form": "C", "Ge": {"height_A": 0.0, "neighbours_A": {"Mo": [2.67, 2.69, 2.76, 2.76, 3.2, 3.2], "Si": [2.73, 2.73, 2.8, 2.8, 3.0, 3.0]}, "next_atom_beyond_those_A": 3.5, "Voronoi_volume_A3": 16.8, "from_the_nearest_Si_site_A": 0.18, "Bader_charge_e": -0.11}, "emptiest_Si_site_before_it_was_emptied": {"height_A": 0.0, "neighbours_A": {"Si": [2.41, 2.41, 2.55, 2.77, 2.77], "Mo": [2.45, 2.49, 2.49, 2.5]}, "next_atom_beyond_those_A": 3.4, "Voronoi_volume_A3": 13.2}, "nearest_atom_to_that_site_now_A": 2.23, "Ge_to_that_A": 2.37, "over_the_lowest_form_eV": {"r²SCAN": 0.18}}, {"form": "D", "Ge": {"height_A": 0.0, "neighbours_A": {"Mo": [2.43, 2.51, 2.7, 2.7], "Si": [2.47, 2.47, 2.68, 2.68]}, "next_atom_beyond_those_A": 3.66, "Voronoi_volume_A3": 16.7, "from_the_nearest_Si_site_A": 0.28, "Bader_charge_e": -0.28}, "emptiest_Si_site_before_it_was_emptied": {"height_A": 0.0, "neighbours_A": {"Si": [2.55, 2.68, 2.68, 2.73, 2.73], "Mo": [2.62, 2.62, 2.68, 2.77]}, "next_atom_beyond_those_A": 3.2, "Voronoi_volume_A3": 15.3}, "nearest_atom_to_that_site_now_A": 2.27, "Ge_to_that_A": 2.27, "over_the_lowest_form_eV": {"r²SCAN": 0.54}}, {"form": "E", "Ge": {"height_A": 0.0, "neighbours_A": {"Si": [2.43, 2.43, 2.56, 2.78, 2.78], "Mo": [2.5, 2.52, 2.52, 2.52]}, "next_atom_beyond_those_A": 3.36, "Voronoi_volume_A3": 13.5, "from_the_nearest_Si_site_A": 0.04, "Bader_charge_e": -0.31}, "emptiest_Si_site_before_it_was_emptied": {"height_A": 0.0, "neighbours_A": {"Si": [2.41, 2.41, 2.55, 2.77, 2.77], "Mo": [2.45, 2.49, 2.49, 2.5]}, "next_atom_beyond_those_A": 3.4, "Voronoi_volume_A3": 13.2}, "nearest_atom_to_that_site_now_A": 2.23, "Ge_to_that_A": 4.49, "over_the_lowest_form_eV": {"r²SCAN": 0.87}}, {"form": "F", "Ge": {"height_A": 0.0, "neighbours_A": {"Si": [2.43, 2.44, 2.61, 2.81, 2.81], "Mo": [2.47, 2.48, 2.49, 2.52]}, "next_atom_beyond_those_A": 3.33, "Voronoi_volume_A3": 13.6, "from_the_nearest_Si_site_A": 0.06, "Bader_charge_e": -0.28}, "emptiest_Si_site_before_it_was_emptied": {"height_A": 0.0, "neighbours_A": {"Si": [2.55, 2.68, 2.68, 2.73, 2.73], "Mo": [2.62, 2.62, 2.68, 2.77]}, "next_atom_beyond_those_A": 3.2, "Voronoi_volume_A3": 15.3}, "nearest_atom_to_that_site_now_A": 2.38, "Ge_to_that_A": 3.83, "over_the_lowest_form_eV": {"r²SCAN": 0.88}}], "main_hops": [{"hop": 1, "between_forms": ["D", "C"], "atoms_that_move_A": [["Ge", 2.09]], "Ge_at_the_top": {"height_A": 0.27, "neighbours_A": {"Mo": [2.41, 2.44, 2.93], "Si": [2.55, 2.74, 2.91, 3.03]}, "next_atom_beyond_those_A": 3.07, "Voronoi_volume_A3": 17.6, "Bader_charge_e": 0.03}, "top_over_its_two_ends_eV": {"r²SCAN": [0.34, 0.7]}, "top_over_the_lowest_form_eV": {"r²SCAN": 0.88}}, {"hop": 2, "between_forms": ["one that isn't listed", "one that isn't listed"], "atoms_that_move_A": [["Si", 2.26]], "Si_at_the_top": {"height_A": 2.12, "neighbours_A": {"Mo": [2.39, 2.4, 2.44, 2.45]}, "next_atom_beyond_those_A": 2.84, "Voronoi_volume_A3": 17.2, "Bader_charge_e": -0.04}, "top_over_the_lowest_form_eV": {"r²SCAN": 1.56}}, {"hop": 3, "between_forms": ["F", "E"], "atoms_that_move_A": [["Si", 2.26]], "Si_at_the_top": {"height_A": 0.45, "neighbours_A": {"Mo": [2.39, 2.43, 2.75], "Si": [2.43, 2.64, 3.0]}, "next_atom_beyond_those_A": 3.02, "Voronoi_volume_A3": 17.1, "Bader_charge_e": 0.1}, "top_over_its_two_ends_eV": {"r²SCAN": [0.75, 0.76]}, "top_over_the_lowest_form_eV": {"r²SCAN": 1.63}}], "lowest_route_along_[1-20]": {"hops_in_a_repeat": 23, "repeat_A": {"[1-20]": 5.01, "[21-5]": 3.97}, "highest_hop": 3, "migration_barrier_eV": {"r²SCAN": 1.63, "PBEsol": 1.45, "RPBE": 1.46}}, "lowest_route_along_[21-5]": {"hops_in_a_repeat": 23, "repeat_A": {"[1-20]": 5.01, "[21-5]": 3.97}, "highest_hop": 3, "migration_barrier_eV": {"r²SCAN": 1.63, "PBEsol": 1.45, "RPBE": 1.46}}}], "result": {"in the perfect crystal": {"migration_barrier_eV": {"r²SCAN": 0.73, "PBEsol": 0.74, "RPBE": 0.67}}, "along [1-20]": {"migration_barrier_eV": {"r²SCAN": 1.63, "PBEsol": 1.45, "RPBE": 1.46}}, "along [21-5]": {"migration_barrier_eV": {"r²SCAN": 1.63, "PBEsol": 1.45, "RPBE": 1.46}}, "segregation_energy_eV_negative_if_bound": {"r²SCAN": -1.04, "PBEsol": -0.99, "RPBE": -0.9}, "easiest_direction_less_the_perfect_crystal_eV": {"r²SCAN": 0.9, "PBEsol": 0.71, "RPBE": 0.79}, "agreement": "The methods agree on the sign. In r²SCAN, PBEsol and RPBE the migration barrier is higher along the boundary. They span 0.19 eV, or 21% of the largest.", "log10_rates": {"about": "The common logarithm of (kT/h) exp(−E/kT), per second, with that migration barrier as E. The prefactor is assumed, and entropies and correlation are left out, so it may be off by a few powers of ten. It's for a defect that is already there.", "at_100_C": {"easiest direction": {"r²SCAN": -9.1, "PBEsol": -6.7, "RPBE": -6.8, "spread": 2.4}, "perfect crystal": {"r²SCAN": 3.0, "PBEsol": 2.9, "RPBE": 3.8, "spread": 0.9}}, "at_400_C": {"easiest direction": {"r²SCAN": 0.9, "PBEsol": 2.3, "RPBE": 2.2, "spread": 1.4}, "perfect crystal": {"r²SCAN": 7.7, "PBEsol": 7.6, "RPBE": 8.1, "spread": 0.5}}}}, "structures": {"of": "Ge in place of Si, with one Si vacancy, at the boundary, relaxed in r²SCAN", "cell_A": [[9.3072, 3.9741, 0.0], [-2.8638, 7.9482, 0.0], [0.0, 0.0, 25.7905]], "boundary_at_z_A": 12.9, "symbols": "Mo Mo Mo Mo Mo Mo Mo Mo Mo Si Si Si Si Si Si Si Si Si Si Si Si Si Si Si Si Si Si Mo Mo Mo Mo Mo Mo Mo Mo Mo Mo Mo Mo Mo Mo Mo Mo Mo Mo Mo Mo Mo Mo Mo Mo Mo Mo Mo Mo Mo Mo Mo Mo Mo Mo Mo Mo Mo Mo Mo Mo Mo Mo Mo Mo Mo Si Si Si Si Si Si Si Si Si Si Si Si Si Si Si Si Si Si Si Si Si Si Si Si Si Si Si Si Si Si Si Si Si Si Si Si Si Si Si Si Si Si Si Si Si Si Si Si Si Si Si Si Si Si Si Si Si Si Si Si Si Si Si Si Si Si Si Si Si Si Si Si Si Si Si Si Si Si Si Si Si Si Si Si Si Si Si Si Ge", "lowest_form_A": [[2.23, -1.09, 0.0], [6.46, -0.9, 1.56], [6.46, -0.9, 24.23], [4.38, 2.89, 0.0], [8.61, 3.08, 1.56], [8.61, 3.08, 24.23], [6.52, 6.86, 0.0], [10.75, 7.05, 1.56], [10.75, 7.05, 24.23], [2.42, 1.41, 0.0], [4.62, 0.12, 0.0], [4.27, -2.28, 1.23], [1.44, 0.48, 1.99], [1.44, 0.48, 23.8], [4.27, -2.28, 24.56], [4.56, 5.38, 0.0], [6.77, 4.1, 0.0], [6.42, 1.69, 1.23], [3.59, 4.45, 1.99], [3.59, 4.45, 23.8], [6.42, 1.69, 24.56], [6.71, 9.36, 0.0], [8.92, 8.07, 0.0], [8.56, 5.66, 1.23], [5.74, 8.43, 1.99], [5.74, 8.43, 23.8], [8.56, 5.66, 24.56], [3.56, -0.65, 2.94], [0.7, -0.4, 4.33], [4.99, -0.13, 5.75], [2.12, 0.12, 7.14], [6.42, 0.39, 8.56], [3.56, 0.62, 9.94], [0.57, 0.86, 11.29], [5.06, 1.08, 12.94], [0.76, 0.91, 14.43], [3.64, 0.66, 15.86], [6.49, 0.39, 17.22], [2.18, 0.13, 18.64], [5.04, -0.13, 20.04], [0.74, -0.39, 21.46], [3.58, -0.65, 22.84], [5.71, 3.32, 2.94], [2.85, 3.58, 4.33], [7.14, 3.84, 5.75], [4.27, 4.09, 7.16], [8.55, 4.36, 8.54], [5.7, 4.61, 9.98], [2.82, 4.91, 11.36], [7.08, 5.06, 12.89], [2.9, 4.85, 14.42], [5.79, 4.62, 15.85], [8.64, 4.37, 17.22], [4.33, 4.1, 18.64], [7.19, 3.84, 20.04], [2.88, 3.58, 21.46], [5.73, 3.32, 22.84], [7.86, 7.29, 2.94], [5.0, 7.55, 4.33], [9.29, 7.82, 5.75], [6.42, 8.07, 7.14], [10.7, 8.34, 8.55], [7.86, 8.58, 9.95], [4.97, 8.83, 11.32], [9.22, 9.02, 12.89], [5.07, 8.84, 14.45], [7.94, 8.6, 15.84], [10.79, 8.34, 17.21], [6.48, 8.08, 18.64], [9.34, 7.82, 20.03], [5.03, 7.55, 21.46], [7.88, 7.3, 22.84], [3.61, 1.92, 2.46], [5.7, 0.74, 3.43], [5.72, -1.79, 3.85], [2.84, 1.02, 4.84], [2.86, -1.53, 5.26], [4.99, -2.71, 6.23], [2.13, 2.7, 6.7], [4.26, 1.53, 7.66], [4.26, -1.0, 8.12], [1.41, 1.78, 9.09], [1.42, -0.74, 9.48], [3.51, -1.93, 10.46], [5.7, -0.5, 10.91], [4.71, -1.39, 12.94], [3.02, 2.26, 14.01], [5.79, -0.48, 14.88], [3.6, -1.93, 15.32], [1.52, -0.73, 16.28], [1.48, 1.79, 16.72], [4.34, -1.01, 17.7], [4.33, 1.53, 18.13], [2.18, 2.71, 19.09], [5.04, -2.71, 19.56], [2.9, -1.52, 20.53], [2.88, 1.02, 20.95], [5.75, -1.79, 21.94], [5.72, 0.74, 22.36], [3.62, 1.92, 23.34], [5.75, 5.89, 2.46], [7.84, 4.71, 3.43], [7.87, 2.18, 3.85], [4.99, 4.99, 4.85], [5.0, 2.45, 5.26], [7.14, 1.26, 6.23], [4.27, 6.68, 6.7], [6.41, 5.49, 7.64], [6.41, 2.94, 8.1], [3.54, 5.74, 9.07], [3.52, 3.2, 9.58], [5.6, 2.04, 10.51], [7.84, 3.49, 10.88], [5.03, 6.26, 11.67], [6.95, 2.57, 12.91], [4.71, 3.76, 12.74], [5.09, 6.23, 14.12], [7.93, 3.5, 14.88], [5.74, 2.06, 15.32], [3.64, 3.22, 16.27], [3.62, 5.75, 16.72], [6.49, 2.95, 17.71], [6.48, 5.5, 18.14], [4.33, 6.68, 19.09], [7.19, 1.27, 19.57], [5.04, 2.45, 20.53], [5.03, 4.99, 20.95], [7.9, 2.18, 21.94], [7.87, 4.72, 22.36], [5.77, 5.89, 23.34], [7.9, 9.87, 2.45], [9.99, 8.69, 3.43], [10.02, 6.16, 3.85], [7.14, 8.96, 4.84], [7.15, 6.42, 5.26], [9.29, 5.24, 6.22], [6.42, 10.65, 6.68], [8.56, 9.47, 7.65], [8.58, 6.92, 8.08], [5.69, 9.73, 9.05], [5.72, 7.2, 9.47], [7.8, 6.03, 10.44], [10.05, 7.44, 10.89], [7.14, 10.22, 11.66], [9.07, 6.55, 12.88], [6.86, 7.81, 12.82], [7.26, 10.25, 14.1], [10.07, 7.46, 14.85], [7.89, 6.03, 15.31], [5.81, 7.2, 16.3], [5.77, 9.74, 16.72], [8.64, 6.93, 17.7], [8.62, 9.48, 18.13], [6.48, 10.66, 19.1], [9.34, 5.24, 19.56], [7.19, 6.43, 20.53], [7.18, 8.97, 20.95], [10.05, 6.16, 21.94], [10.01, 8.69, 22.36], [7.92, 9.87, 23.34], [2.64, 0.1, 12.61]], "top_of_the_easiest_route_A": [[2.23, -1.09, 0.0], [6.46, -0.9, 1.56], [6.46, -0.9, 24.23], [4.38, 2.89, 0.0], [8.61, 3.08, 1.56], [8.61, 3.08, 24.23], [6.52, 6.86, 0.0], [10.75, 7.05, 1.56], [10.75, 7.05, 24.23], [2.42, 1.41, 0.0], [4.62, 0.12, 0.0], [4.27, -2.28, 1.23], [1.44, 0.48, 1.99], [1.44, 0.48, 23.8], [4.27, -2.28, 24.56], [4.56, 5.38, 0.0], [6.77, 4.1, 0.0], [6.42, 1.69, 1.23], [3.59, 4.45, 1.99], [3.59, 4.45, 23.8], [6.42, 1.69, 24.56], [6.71, 9.36, 0.0], [8.92, 8.07, 0.0], [8.56, 5.66, 1.23], [5.74, 8.43, 1.99], [5.74, 8.43, 23.8], [8.56, 5.66, 24.56], [3.57, -0.65, 2.94], [0.72, -0.4, 4.33], [5.02, -0.13, 5.75], [2.15, 0.12, 7.14], [6.46, 0.39, 8.55], [3.6, 0.65, 9.94], [0.73, 0.9, 11.34], [4.92, 1.08, 12.89], [0.72, 0.9, 14.45], [3.59, 0.65, 15.84], [6.45, 0.4, 17.23], [2.15, 0.13, 18.65], [5.02, -0.13, 20.04], [0.72, -0.39, 21.46], [3.57, -0.65, 22.85], [5.72, 3.32, 2.94], [2.87, 3.58, 4.33], [7.17, 3.84, 5.76], [4.31, 4.1, 7.15], [8.58, 4.36, 8.59], [5.74, 4.6, 10.0], [2.82, 4.87, 11.27], [7.17, 5.16, 12.89], [2.81, 4.87, 14.52], [5.75, 4.63, 15.86], [8.59, 4.36, 17.2], [4.3, 4.1, 18.65], [7.17, 3.85, 20.04], [2.87, 3.58, 21.46], [5.72, 3.32, 22.85], [7.87, 7.29, 2.94], [5.02, 7.55, 4.33], [9.31, 7.81, 5.75], [6.44, 8.07, 7.16], [10.74, 8.33, 8.53], [7.89, 8.59, 9.95], [5.0, 8.81, 11.39], [9.22, 9.03, 12.89], [5.01, 8.79, 14.4], [7.9, 8.6, 15.84], [10.74, 8.34, 17.26], [6.45, 8.08, 18.64], [9.31, 7.82, 20.04], [5.02, 7.56, 21.46], [7.87, 7.3, 22.85], [3.62, 1.92, 2.45], [5.71, 0.74, 3.43], [5.74, -1.79, 3.85], [2.86, 1.01, 4.84], [2.87, -1.53, 5.26], [5.01, -2.71, 6.22], [2.15, 2.7, 6.69], [4.3, 1.52, 7.65], [4.3, -1.02, 8.07], [1.44, 1.78, 9.06], [1.46, -0.74, 9.5], [3.57, -1.93, 10.44], [5.74, -0.48, 10.88], [2.95, 2.33, 11.7], [2.57, -0.09, 12.92], [2.93, 2.33, 14.11], [5.74, -0.46, 14.92], [3.57, -1.93, 15.36], [1.46, -0.74, 16.3], [1.44, 1.79, 16.74], [4.31, -1.01, 17.72], [4.3, 1.53, 18.13], [2.16, 2.7, 19.1], [5.02, -2.71, 19.57], [2.88, -1.52, 20.53], [2.86, 1.02, 20.95], [5.74, -1.79, 21.94], [5.71, 0.74, 22.36], [3.62, 1.92, 23.34], [5.76, 5.89, 2.45], [7.86, 4.71, 3.43], [7.89, 2.18, 3.85], [5.01, 4.99, 4.84], [5.03, 2.45, 5.26], [7.17, 1.26, 6.22], [4.31, 6.68, 6.69], [6.45, 5.49, 7.66], [6.46, 2.95, 8.09], [3.58, 5.76, 9.04], [3.61, 3.22, 9.48], [5.72, 1.99, 10.44], [7.9, 3.47, 11.05], [4.99, 6.21, 11.73], [5.67, 3.35, 12.45], [5.0, 6.18, 14.11], [7.82, 3.47, 14.74], [5.72, 2.07, 15.19], [3.64, 3.23, 16.29], [3.58, 5.76, 16.75], [6.45, 2.95, 17.69], [6.44, 5.5, 18.13], [4.3, 6.68, 19.09], [7.16, 1.27, 19.56], [5.03, 2.45, 20.53], [5.01, 4.99, 20.95], [7.89, 2.19, 21.94], [7.86, 4.72, 22.36], [5.76, 5.89, 23.34], [7.91, 9.87, 2.45], [10.0, 8.69, 3.43], [10.03, 6.16, 3.85], [7.16, 8.96, 4.84], [7.17, 6.42, 5.26], [9.31, 5.24, 6.23], [6.45, 10.65, 6.7], [8.59, 9.47, 7.65], [8.6, 6.92, 8.09], [5.72, 9.73, 9.08], [5.75, 7.21, 9.54], [7.86, 6.02, 10.47], [10.04, 7.47, 10.9], [7.19, 10.21, 11.7], [9.13, 6.57, 12.9], [6.89, 7.78, 12.9], [7.16, 10.22, 14.11], [10.03, 7.47, 14.91], [7.85, 6.02, 15.33], [5.75, 7.22, 16.26], [5.71, 9.74, 16.7], [8.6, 6.93, 17.71], [8.59, 9.47, 18.14], [6.44, 10.65, 19.09], [9.31, 5.24, 19.56], [7.17, 6.42, 20.53], [7.16, 8.97, 20.95], [10.03, 6.16, 21.94], [10.0, 8.69, 22.36], [7.91, 9.87, 23.34], [4.79, -1.41, 12.9]]}, "run_times": ["search for forms and paths on the learned potential PET-MAD (161 atoms): 1,953 s on 16 vCPUs (AMD EPYC).", "r²SCAN relaxations of forms, paths and saddles in the DFT code, 14 runs (161 atoms): 10 to 159 s each on one H100.", "force constants on the learned potential PET-MAD, from which DFT's optimiser starts, 10 runs (161 atoms): 43 to 391 s each on 8 vCPUs (AMD EPYC, Intel Xeon).", "search for forms and paths on the learned potential PET-MAD, 16 runs (80 to 161 atoms): 2 to 261 s each on 8 vCPUs (AMD EPYC, Intel Xeon).", "r²SCAN single point, with a search for lower electronic states, in the DFT code, 11 runs (161 to 432 atoms): 34 to 69 s each on one H100.", "PBEsol stresses of the perfect crystal, for its lattice, in the DFT code (3 atoms): 20 s on 16 vCPUs (AMD EPYC).", "PBEsol single point, with a search for lower electronic states, in the DFT code, 5 runs (161 to 432 atoms): 17 to 35 s each on one H100.", "RPBE stresses of the perfect crystal, for its lattice, in the DFT code (3 atoms): 19 s on 16 vCPUs (AMD EPYC).", "RPBE single point, with a search for lower electronic states, in the DFT code, 5 runs (161 to 432 atoms): 21 to 32 s each on one H100.", "r²SCAN single point, with a search for lower electronic states, in the DFT code (162 atoms): 27 s on one H200.", "PBEsol single point, with a search for lower electronic states, in the DFT code (162 atoms): 14 s on one H200.", "RPBE single point, with a search for lower electronic states, in the DFT code (162 atoms): 22 s on one H200.", "r²SCAN relaxations of forms, paths and saddles in the DFT code, 4 runs (80 atoms): 213 to 479 s each on 8 vCPUs (AMD EPYC 9755).", "r²SCAN single point, with a search for lower electronic states, in the DFT code, 7 runs (80 to 81 atoms): 231 to 445 s each on 8 vCPUs (AMD EPYC, AMD EPYC 9755).", "PBEsol single point, with a search for lower electronic states, in the DFT code, 5 runs (80 to 81 atoms): 78 to 158 s each on 8 vCPUs (AMD EPYC, AMD EPYC 9755).", "RPBE single point, with a search for lower electronic states, in the DFT code, 5 runs (80 to 81 atoms): 99 to 141 s each on 8 vCPUs (AMD EPYC, AMD EPYC 9755).", "r²SCAN relaxation (80 atoms): 79 s on 8 vCPUs (AMD EPYC 9755).", "rev-vdW-DF2 stresses of the perfect crystal, for its lattice, in the DFT code (3 atoms): 36 s on 16 vCPUs (Intel Xeon).", "rev-vdW-DF2 single point, with a search for lower electronic states, in the DFT code, 2 runs (80 to 81 atoms): 112 to 140 s each on 8 vCPUs (AMD EPYC, AMD EPYC 9755).", "r²SCAN relaxation (431 atoms): 16 s on one H100.", "rev-vdW-DF2 single point, with a search for lower electronic states, in the DFT code, 2 runs (431 to 432 atoms): 21 to 34 s each on one H100."]}